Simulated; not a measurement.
{"formula": "Mg3WN3", "space_group": "Cmcm", "property": "relaxed structure and formation energy", "method": {"name": "r²SCAN", "program": "dft", "known_error": "On compounds other than oxides and halides in our tests, it missed measured formation enthalpies by 0.06 eV per atom and volumes by 1.6% on average. Its competing phases and elements may have used any of our builds. Put on one zero, their energies agreed within 0.13 meV per atom in nine of ten, but about one magnetic run in fifty ended in another state."}, "notes": ["The values with spin–orbit coupling rest on a further run, with no atom moved. All the others leave it out.", "The hull is built from a list of measured and predicted phases of these elements, in the same method. Most of those were relaxed by a learned potential and then loosely by DFT, which in a few left the potential's cell as it was.", "In our tests the cohesive energies of 22 transition metals missed by 0.4 eV per atom on average, and a compound carries its elements' errors in proportion.", "The states at the Fermi level are averaged over about 0.1 eV.", "A label such as Mg1 counts that element's sites, in the structure's order.", "The formation energy is relative to hcp Mg, bcc W and N₂ molecules."], "caution": "Some of these results are doubtful; see the notes after them.", "structure": {"cell": {"a": 8.422, "b": 8.61, "c": 4.433}, "sites": [["Mg", "4c", 0, 0.1101, 0.25], ["Mg", "8g", 0.2496, 0.3731, 0.25], ["W", "4c", 0, 0.6295, 0.25], ["N", "4c", 0, 0.8576, 0.25], ["N", "8g", 0.2314, 0.6203, 0.25]], "relaxed_in": "r²SCAN", "before_relaxation": {"source": "a guess, made by putting other elements into a known structure and scaling its cell", "space_group": "Cmcm", "cell": {"a": 7.79, "b": 9.421, "c": 4.61}, "sites": [["Mg", "4c", 0, 0.1079, 0.25], ["Mg", "8g", 0.2157, 0.3826, 0.25], ["W", "4c", 0, 0.6945, 0.25], ["N", "4c", 0, 0.8757, 0.25], ["N", "8g", 0.1918, 0.6286, 0.25]]}}, "values": {"formation_energy_eV_per_atom": -0.765, "energy_above_hull_meV_per_atom": 189, "cohesive_energy_eV_per_atom": 4.69, "band_gap_eV": 0.0, "states_at_fermi_level_per_eV_per_atom": 0.04, "unenhanced_sommerfeld_coefficient_mJ_per_K2_per_mol_of_atoms": 0.09, "density_g_per_cm3": 6.17, "volume_Å3_per_atom": 11.48, "magnetic_order": "none", "formation_energy_with_spin_orbit_eV_per_atom": -0.76, "band_gap_with_spin_orbit_eV": 0.0, "states_at_fermi_level_with_spin_orbit_per_eV_per_atom": 0.04, "dimensions_of_bonding": 3, "is_polar": false, "nearest_neighbours_Å": {"W–N": 1.95, "Mg–N": 2.11}, "neighbours": {"Mg1": "5 N (1 at 2.17, 2 at 2.23 and 2 at 2.26 Å) [MgN₅ square pyramid]", "Mg2": "5 N at 2.11 to 2.22 Å [MgN₅ square pyramid]", "W": "3 N (2 at 1.95 and 1 at 1.96 Å), 10 Mg (2 at 2.97, 6 at 3.05 and 2 at 3.15 Å) and 2 W at 3.14 Å", "N1": "1 W at 1.96 Å and 5 Mg (2 at 2.11, 1 at 2.17 and 2 at 2.23 Å)", "N2": "1 W at 1.95 Å and 5 Mg at 2.13 to 2.26 Å"}, "shortest_distances_of_other_pairs_Å": {"Mg–Mg": 2.92}, "lowest_mixture_of_other_formulas": [{"formula": "Mg3N2", "space_group": "Ia-3", "share_of_atoms": 0.536, "formation_energy_eV_per_atom": -0.922, "structure_is_from": "the Materials Project"}, {"formula": "MgWN2", "space_group": "P6_3/mmc", "share_of_atoms": 0.429, "formation_energy_eV_per_atom": -1.075, "structure_is_by_analogy": true}, {"formula": "W", "share_of_atoms": 0.036}], "energy_above_that_mixture_meV_per_atom": 189}, "notes_on_the_results": {"notes": ["DFT reaches this structure both by itself and after a learned potential has taken the relaxation's first steps. No distortion of lower symmetry was looked for, except any that an order of spins or orbitals brings, so the crystal may be unstable against one.", "The crystal's relaxation moved far from the starting structure.", "Through its 5 N, Mg1 shares edges with 8 Mg, and corners with 4 Mg (Mg–N–Mg 88 to 166°) and 5 W. Through its 5 N, Mg2 shares edges with 7 Mg and 1 W, and corners with 6 Mg (Mg–N–Mg 88 to 173°) and 3 W. Through its 3 N, W shares edges with 2 Mg, and corners with 11 Mg.", "Another structure of this formula, one built by analogy with a form of Sr₃WN₃, in space group P6_3/mmc, lies 26 meV per atom above the crystal.", "No lower state came from starting with parallel spins.", "It has no gap, as the valence and conduction bands overlap, by at least 0.35 eV.", "With spin–orbit coupling it has no gap, as the valence and conduction bands overlap by at least 0.35 eV. Without it there is none, as they overlap by at least 0.35 eV. The two overlaps come from different k-points, so a change in them needn't all be the coupling's.", "Its bands, in r²SCAN, touch or overlap only slightly, and that functional can close a real gap."]}, "run_times": {"relaxation_and_ground_state": ["The learned potential PET-MAD, first guess at the structure, which DFT may not use (14 atoms): 14 s on 4 vCPUs (AMD EPYC).", "r²SCAN single point, 5 runs (14 atoms): from 9 s (200 k-points, light settings) to 16 s (54 k-points, spin-polarised) on 4 vCPUs (AMD EPYC), summing to 67 s.", "r²SCAN single point (14 atoms, 512 k-points): 8 s on 16 vCPUs (AMD EPYC).", "r²SCAN relaxation (14 atoms, 216 k-points, 8 steps): 10 s on 16 vCPUs (AMD EPYC).", "r²SCAN relaxation, 2 runs (14 atoms): 10 s (96 k-points, 2 steps) and 21 s (90 k-points, 11 steps) on 4 vCPUs (AMD EPYC).", "r²SCAN single point with band energies, 2 runs (14 atoms, 300 k-points): 11 s (bands at 231 k-points) and 14 s (bands at 723 k-points) on 16 vCPUs (AMD EPYC).", "r²SCAN single point with band energies, 2 runs (14 atoms, 300 k-points, bands at 36 k-points): 13 to 16 s each on 4 vCPUs (AMD EPYC).", "r²SCAN single point with density of states (14 atoms, 128 k-points, 1,024-point k-mesh for the density of states): 7 s on 16 vCPUs (AMD EPYC).", "r²SCAN+SOC single point with density of states (14 atoms, 128 k-points, 1,024-point k-mesh for the density of states): 26 s on 16 vCPUs (AMD EPYC).", "r²SCAN+SOC single point with band energies (14 atoms, 128 k-points, bands at 12 k-points): 11 s on 16 vCPUs (AMD EPYC).", "Together these used 33 vCPU-minutes."]}}